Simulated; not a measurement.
{"reaction": "SiH(NMe2)3 + HF → SiHF(NMe2)2 + HNMe2", "what": "Exchange of NMe2 in tris(dimethylamino)silane (3DMAS) with HF, in the gas", "ligands": {"NMe2": "dimethylamido"}, "about": "Each species is calculated as one uncharged molecule in vacuum, in its lowest form found, whatever its form in a real solid, liquid or vapour. Molecules are chosen to fill series, and some have never been made.", "series": ["Exchange of X in SiHX3 with HF, in the gas", "Exchange of NMe2 in Si(NMe2)3Z with HF, in the gas", "Exchange of NMe2 in SiH(NMe2)3 with a co-reactant, in the gas"], "method": {"program": "The DFT code, in Gaussian basis sets, with all electrons and scalar relativity (X2C).", "structures": "Shapes, conformers and spins were searched with the learned potential OrbMol-v2. The lowest few of each spin were then relaxed in PBE0-D3(BJ), which also gave the harmonic vibrations. That used x2c-TZVPPall on C and H, and the energies' basis on other atoms.", "energies": "Single points on those structures, each with a search for lower electronic states, in x2c-TZVPPall (quadruple zeta from K on) with added diffuse functions, and with no counterpoise correction. Open shells are unrestricted, and so is a singlet where that lowers it. Each species has the spin that is lowest in ωB97M-V, which is the main method. ωB97M(2) is a double hybrid.", "CCSD(T)": "On restricted Hartree–Fock orbitals, in x2c-TZVPPall, plus MP2's change on going to x2c-QZVPPall with added diffuse functions. Hf to Hg instead have cc-pwCVTZ-PP and cc-pwCVQZ-PP, with core potentials. The valence is correlated, with any shells just under it, and the rest is frozen. It isn't extrapolated to a complete basis.", "thermal_terms": "An ideal gas at 1 bar, of rigid rotors with PBE0-D3(BJ)'s unscaled harmonic vibrations. The entropy of modes under about 100 cm⁻¹ is damped by Grimme's formula. Only one conformer counts, so entropies and free energies of floppy molecules are rough. All the methods share these terms, and the spin–orbit shift.", "charges_and_bond_orders": "Intrinsic charges and spin populations come from the DFT code's own form of intrinsic atomic orbitals, and bond orders are Wiberg–Mayer indices in similar orbitals.", "spin_orbit_coupling": "Only degenerate radicals' first-order lowering is counted, from their PBE0 orbitals, or for a free atom from the DFT code's built-in PBE atom."}, "check_against_measurements": "This reaction counts as unchecked, as the check had too few cases like it. On 30 measured exchange enthalpies (nearly all the mean, per ligand, of replacing all of a centre's halides, methyls or hydrides with HF or water), ωB97M-V is off by a mean of 5 kJ/mol (11%), and passes the marks that were set beforehand.", "check_of_the_search": "Of 139 random reactions that were searched again, with 2.5 times the effort and other random starts, 0 of 263 species and 2 of 32 saddles came out over 4 kJ/mol lower. The largest fall in a barrier was 41 kJ/mol (13%). The reaction enthalpies moved by a mean of 0.1 kJ/mol (0.04%). That leaves out 1 whose repeat hadn't ended.", "products_less_reactants": {"enthalpy_at_298_K_kJ_per_mol": {"ωB97M-V": -88.8, "PBE0-D3(BJ)": -84.0, "r²SCAN-D4": -94.1, "ωB97M(2)": -88.3, "CCSD(T)": -88.1}, "agreement": "The 5 values agree on its sign. They span 10 kJ/mol, or 11% of ωB97M-V's.", "its_parts_kJ_per_mol": {"ωB97M-V electronic energy": -93.9, "spin–orbit shift": 0.0, "PBE0-D3(BJ) zero-point energy": 9.2, "heating to 298 K": -4.0}, "PBE0-D3(BJ)_entropy_at_298_K_J_per_mol_K": 38, "ωB97M-V_Gibbs_energy_at_1_bar_kJ_per_mol": {"298 K": -100, "500 K": -108, "700 K": -116}, "D3(BJ)_dispersion's_part_of_PBE0's_value_kJ_per_mol": 15.0}, "barrier": {"path": "One step, in the reactant's spin, in which one molecule of the co-reactant binds to the centre, and passes a hydrogen to the leaving ligand's donor atom. No other mechanism was searched, and one may be faster. Any complex of the two reactants isn't calculated here. Where a Lewis acid meets a base such as NH3 or H2O, the barrier from their complex can be higher by 100 kJ/mol or more.", "search": "It's the lowest found in 32 tries with the learned potential OrbMol-v2, refined in PBE0-D3(BJ). Only the potential's own saddle, which lies close by, was followed downhill to both sides.", "check_against_measurements": "This kind of step is unchecked, as the check had no such case. A check on 9 measured activation energies (of β-hydride elimination from alkyls of B, Al and Ga, and of the decay of SiH4, Si2H6 and GeH4) missed its marks, as only 5 gave a saddle in PBE0. With ωB97M-V added for such saddles, 9 of the same cases give one, and ωB97M-V is off by a mean of 10 kJ/mol (6.3%), and most on Si2H6, whose saddle lies under its products. Its changes between like molecules are 83% off, and too few are clear for a verdict.", "from_the_separate_reactants_to_the_saddle_without_tunnelling": {"enthalpy_at_298_K_kJ_per_mol": {"ωB97M-V": 2.8, "PBE0-D3(BJ)": 2.0, "r²SCAN-D4": -6.4, "ωB97M(2)": 4.0, "CCSD(T)": 9.6}, "agreement": "The 5 values disagree on its sign. They span 16 kJ/mol.", "its_parts_kJ_per_mol": {"ωB97M-V electronic energy": 0.2, "spin–orbit shift": 0.0, "PBE0-D3(BJ) zero-point energy": 8.4, "heating to 298 K": -5.8}, "PBE0-D3(BJ)_entropy_at_298_K_J_per_mol_K": -149, "ωB97M-V_Gibbs_energy_at_1_bar_kJ_per_mol": {"298 K": 47, "500 K": 78, "700 K": 110}, "D3(BJ)_dispersion's_part_of_PBE0's_value_kJ_per_mol": -6.8}, "saddle_in_PBE0-D3(BJ)": {"imaginary_wavenumber_cm⁻¹": 267, "breaking": [{"bond": "F–H", "length_Å": 1.298, "order": 0.25}, {"bond": "Si–N", "length_Å": 1.862, "order": 0.56}], "forming": [{"bond": "N–H", "length_Å": 1.132, "order": 0.57}, {"bond": "Si–F", "length_Å": 2.467, "order": 0.11}], "moving_hydrogen's_intrinsic_charge_e": 0.37, "centre's_intrinsic_charge_e": 1.29, "atoms_Å": "Si 0.000 0.000 0.000; H -0.277 1.172 -0.881; C -0.639 -0.219 2.745; N -0.776 0.421 1.456; C -1.556 1.635 1.534; H -0.088 -1.149 2.650; H -1.625 -0.454 3.165; H -0.130 0.447 3.454; H -1.119 2.344 2.249; H -1.613 2.130 0.565; H -2.580 1.424 1.869; C -0.427 -1.538 -2.287; N -0.968 -1.270 -0.958; C -2.405 -1.018 -0.972; H -0.527 -0.658 -2.928; H -0.961 -2.371 -2.748; H 0.628 -1.793 -2.199; H -2.758 -0.906 0.051; H -2.631 -0.105 -1.529; H -2.927 -1.854 -1.442; C 2.545 -1.091 0.598; N 1.680 -0.227 -0.175; C 2.434 0.657 -1.035; H 3.187 -1.681 -0.067; H 3.203 -0.499 1.248; H 1.956 -1.779 1.196; H 1.777 1.327 -1.588; H 3.136 1.273 -0.458; H 3.024 0.083 -1.761; F -0.015 -2.296 0.902; H -0.666 -2.047 -0.193"}}, "rates": {"method": "Transition-state theory for this one path, with no tunnelling or recrossing, for a free precursor molecule in 100 Pa of the co-reactant. It's capped where the step or its reverse would outrun the collisions of hard spheres 5 Å across. Where the two bind by over about 90 kJ/mol, most of the precursor can be held as their complex, and reacts more slowly than this. It's the forward rate alone, in the high-pressure limit, so a small molecule at a reactor's pressure can be far slower, and a surface far faster. The rates aren't checked against measurements, and an error of 10 kJ/mol changes one 8-fold at 300 °C. The methods share their entropies, whose error can be tenfold too, and isn't in the spread.", "200 °C": {"log10_of_the_rate_per_s": {"ωB97M-V": 1.8, "PBE0-D3(BJ)": 1.9, "r²SCAN-D4": 2.8, "ωB97M(2)": 1.7, "CCSD(T)": 1.0}, "spread_across_methods_in_powers_of_ten": 1.8, "in_ωB97M-V": {"set_by": "the saddle", "ΔH_kJ_per_mol": 1, "log10_of_the_prefactor_of_exp(−ΔH/RT)_per_s": 1.9}}, "300 °C": {"log10_of_the_rate_per_s": {"ωB97M-V": 1.9, "PBE0-D3(BJ)": 1.9, "r²SCAN-D4": 2.7, "ωB97M(2)": 1.8, "CCSD(T)": 1.3}, "spread_across_methods_in_powers_of_ten": 1.5, "in_ωB97M-V": {"set_by": "the saddle", "ΔH_kJ_per_mol": 1, "log10_of_the_prefactor_of_exp(−ΔH/RT)_per_s": 1.9}}, "400 °C": {"log10_of_the_rate_per_s": {"ωB97M-V": 1.9, "PBE0-D3(BJ)": 2.0, "r²SCAN-D4": 2.6, "ωB97M(2)": 1.8, "CCSD(T)": 1.4}, "spread_across_methods_in_powers_of_ten": 1.2, "in_ωB97M-V": {"set_by": "the saddle", "ΔH_kJ_per_mol": 0, "log10_of_the_prefactor_of_exp(−ΔH/RT)_per_s": 2.0}}}, "species": [{"species": "SiH(NMe2)3", "name": "tris(dimethylamino)silane (3DMAS)", "formula": "C6H19N3Si", "spin": "singlet", "starts_relaxed": {"by the learned potential": 32, "by DFT, until clearly higher": 3}, "in_PBE0-D3(BJ)": {"bonds_to_the_centre": [{"ligand": "H", "count": 1, "distances_Å": {"Si–H": 1.49}, "bond_order": 0.85, "relaxed_force_constant_N_per_m": 272, "ligand's_intrinsic_charge_e": -0.19}, {"ligand": "NMe2", "count": 3, "distances_Å": {"Si–N": 1.72}, "bond_order": 0.83, "relaxed_force_constant_N_per_m": 409, "ligand's_intrinsic_charge_e": -0.37}], "angles_degrees": {"H–Si–N": [104, 118], "N–Si–N": [106, 120]}, "centre's_charge_e": {"intrinsic": 1.27, "Bader": 3.05}, "dipole_moment_D": 0.65, "highest_filled_level_eV": -5.84, "orbital_gap_eV": 5.58, "zero_point_energy_kJ_per_mol": 676.4, "entropy_at_298_K_J_per_mol_K": 493, "strongest_harmonic_infrared_bands_[cm⁻¹,km/mol]": [[1024, 388], [1248, 169], [1331, 208], [2979, 543], [3016, 316]], "atoms_Å": "Si 0.000 0.000 0.000; H -1.024 0.821 -0.705; C -0.105 -2.627 0.868; N -0.744 -1.541 0.170; C -1.816 -1.969 -0.690; H -0.821 -3.164 1.503; H 0.692 -2.250 1.511; H 0.335 -3.361 0.178; H -1.476 -2.673 -1.464; H -2.604 -2.472 -0.115; H -2.267 -1.111 -1.192; C 1.424 1.523 1.830; N 0.462 0.478 1.583; C -0.320 0.158 2.751; H 0.942 2.440 2.196; H 2.155 1.215 2.589; H 1.965 1.768 0.916; H -1.063 -0.602 2.516; H -0.846 1.041 3.141; H 0.318 -0.223 3.560; C 1.340 0.556 -2.359; N 1.406 0.160 -0.977; C 2.662 -0.445 -0.613; H 2.116 1.296 -2.594; H 1.482 -0.294 -3.043; H 0.372 1.007 -2.580; H 2.868 -1.353 -1.198; H 3.498 0.248 -0.779; H 2.662 -0.717 0.443"}}, {"species": "HF", "name": "hydrogen fluoride", "formula": "HF", "smiles": "F", "spin": "singlet"}, {"species": "SiHF(NMe2)2", "name": "bis(dimethylamino)fluorosilane", "formula": "C4H13FN2Si", "spin": "singlet", "starts_relaxed": {"by the learned potential": 32, "by DFT, until clearly higher": 1}, "in_PBE0-D3(BJ)": {"bonds_to_the_centre": [{"ligand": "H", "count": 1, "distances_Å": {"Si–H": 1.482}, "bond_order": 0.85, "relaxed_force_constant_N_per_m": 283, "ligand's_intrinsic_charge_e": -0.2}, {"ligand": "F", "count": 1, "distances_Å": {"Si–F": 1.607}, "bond_order": 0.62, "relaxed_force_constant_N_per_m": 479, "ligand's_intrinsic_charge_e": -0.57}, {"ligand": "NMe2", "count": 2, "distances_Å": {"Si–N": 1.702}, "bond_order": 0.86, "relaxed_force_constant_N_per_m": 458, "ligand's_intrinsic_charge_e": -0.35}], "angles_degrees": {"F–Si–H": [105], "F–Si–N": [104, 115], "H–Si–N": [106, 118], "N–Si–N": [109]}, "centre's_charge_e": {"intrinsic": 1.46, "Bader": 3.1}, "dipole_moment_D": 1.95, "highest_filled_level_eV": -6.52, "orbital_gap_eV": 6.29, "zero_point_energy_kJ_per_mol": 467.4, "entropy_at_298_K_J_per_mol_K": 433, "strongest_harmonic_infrared_bands_[cm⁻¹,km/mol]": [[898, 179], [1035, 286], [1242, 163], [2993, 270], [3033, 174]], "atoms_Å": "Si 0.000 0.000 0.000; H -0.435 -1.255 -0.657; F -1.001 1.122 -0.569; C -1.324 0.656 2.352; N -0.162 0.113 1.690; C 0.724 -0.601 2.576; H -1.954 1.191 1.644; H -1.026 1.361 3.138; H -1.927 -0.130 2.826; H 1.583 -0.989 2.027; H 0.221 -1.447 3.064; H 1.101 0.059 3.368; C 2.473 1.209 0.171; N 1.629 0.203 -0.427; C 2.217 -0.446 -1.572; H 3.420 0.773 0.511; H 2.713 2.011 -0.538; H 1.976 1.655 1.033; H 3.157 -0.942 -1.301; H 1.541 -1.204 -1.970; H 2.438 0.267 -2.377"}}, {"species": "HNMe2", "name": "dimethylamine", "formula": "C2H7N", "smiles": "CNC", "spin": "singlet"}], "run_times": ["search over shapes, conformers and spins, with the learned potential OrbMol-v2, 4 runs (2 to 29 atoms): 10 to 107 s each on 4 vCPUs (AMD EPYC).", "PBE0-D3(BJ) relaxations and vibrations, in the DFT code (29 atoms): 75 s on 16 vCPUs (AMD EPYC).", "single points in four functionals, with PBE0's charges and bond orders, in the DFT code, 2 runs (29 to 31 atoms): 69 to 92 s each on 16 vCPUs (AMD EPYC).", "PBE0-D3(BJ) relaxations and vibrations, in the DFT code, 2 runs (2 to 10 atoms): 4 to 17 s each on 4 vCPUs (AMD EPYC).", "single points in four functionals, with PBE0's charges and bond orders, in the DFT code, 2 runs (2 to 10 atoms): 9 to 28 s each on 4 vCPUs (AMD EPYC).", "PBE0-D3(BJ) relaxations and vibrations, in the DFT code (21 atoms): 51 s on 8 vCPUs (AMD EPYC).", "single points in four functionals, with PBE0's charges and bond orders, in the DFT code (21 atoms): 58 s on 8 vCPUs (AMD EPYC).", "CCSD(T) in a triple-zeta basis, and MP2 in a quadruple-zeta one, in the DFT code, 2 runs (29 to 31 atoms): 32 to 42 s each on one H200.", "CCSD(T) in a triple-zeta basis, and MP2 in a quadruple-zeta one, in the DFT code (2 atoms): 3 s on 4 vCPUs (AMD EPYC).", "CCSD(T) in a triple-zeta basis, and MP2 in a quadruple-zeta one, in the DFT code (21 atoms): 283 s on 16 vCPUs (AMD EPYC).", "CCSD(T) in a triple-zeta basis, and MP2 in a quadruple-zeta one, in the DFT code (10 atoms): 11 s on 8 vCPUs (AMD EPYC).", "search for the saddle point, with the learned potential OrbMol-v2 (31 atoms): 832 s on 4 vCPUs (AMD EPYC).", "PBE0-D3(BJ) saddle search and vibrations, in the DFT code (31 atoms): 121 s on 16 vCPUs (AMD EPYC)."]}